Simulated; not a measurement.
{"formula": "ZnCoP2O7", "space_group": "P-1", "property": "relaxed structure and formation energy", "method": {"name": "r²SCAN+U (U = 2.3 eV on Co)", "program": "dft", "known_error": "On oxides and halides with a U in our tests, it missed measured formation enthalpies by 0.03 eV per atom and volumes by 1% on average. Its competing phases and elements may have used any of our builds. Put on one zero, their energies agreed within 0.13 meV per atom in nine of ten, but about one magnetic run in fifty ended in another state."}, "notes": ["A learned potential took the relaxation's first steps, and DFT finished it. No distortion of lower symmetry was looked for, except any that an order of spins or orbitals brings, so the crystal may be unstable against one.", "The hull is built from a list of measured and predicted phases of these elements, in the same method. Most of those were relaxed by a learned potential and then loosely by DFT, which in a few left the potential's cell as it was.", "The energies of the metals with a U, and of O₂, F₂ and Cl₂, each have a shift that is fitted to measured formation enthalpies.", "A label such as P1 counts that element's sites, in the structure's order.", "The formation energy is relative to hcp Zn, Co's fitted energy, black P (measured enthalpies usually start from red P or else from white P, which lies higher) and O₂'s fitted energy.", "Its gap is called direct or indirect in the zone of the magnetic cell, which is twice as large as the crystal's primitive cell and folds its bands.", "In our tests on oxides, the gap in r²SCAN with a U missed measured ones by 0.5 eV on average, and was about as often too wide as too narrow.", "r²SCAN+U can choose the wrong magnetic order, or give one to a crystal that really has none."], "caution": "Some of these results are doubtful; see the notes after them.", "structure": {"cell": {"a": 6.155, "b": 6.373, "c": 6.713, "alpha": 67.73, "beta": 78.72, "gamma": 81.14}, "sites": [["Zn", "2i", 0.0589, 0.2218, 0.2842], ["Co", "2i", 0.3471, 0.4009, 0.7302], ["P", "2i", 0.1485, 0.709, 0.2688], ["P", "2i", 0.41, 0.8584, 0.8263], ["O", "2i", -0.0085, 0.5783, 0.2172], ["O", "2i", 0.0298, 0.8687, 0.3853], ["O", "2i", 0.2751, 0.7176, 0.762], ["O", "2i", 0.2596, 0.8805, 0.046], ["O", "2i", 0.3263, 0.5426, 0.386], ["O", "2i", 0.366, 0.2669, 0.1043], ["O", "2i", 0.4241, 0.1006, 0.678]], "relaxed_in": "r²SCAN+U (U = 2.3 eV on Co)", "before_relaxation": {"source": "a calculated one from the Materials Project", "space_group": "P-1", "cell": {"a": 6.299, "b": 6.414, "c": 7.113, "alpha": 69.49, "beta": 77.06, "gamma": 81.04}, "sites": [["Zn", "2i", 0.0717, 0.2151, 0.3029], ["Co", "2i", 0.3317, 0.4104, 0.7018], ["P", "2i", 0.1648, 0.7082, 0.2714], ["P", "2i", 0.3928, 0.8543, 0.8253], ["O", "2i", 0.0039, 0.5615, 0.2528], ["O", "2i", 0.0511, 0.8744, 0.3823], ["O", "2i", 0.2559, 0.7096, 0.7703], ["O", "2i", 0.2633, 0.8644, 0.0509], ["O", "2i", 0.3466, 0.5573, 0.3776], ["O", "2i", 0.3773, 0.2539, 0.143], ["O", "2i", 0.38, 0.0969, 0.6937]]}}, "values": {"formation_energy_eV_per_atom": -2.191, "energy_above_hull_meV_per_atom": 18, "band_gap_eV": 3.67, "gap_is_direct": false, "least_direct_gap_eV": 3.72, "density_g_per_cm3": 4.16, "volume_Å3_per_atom": 10.82, "magnetic_order": "antiferromagnetic", "kind_of_order_is_decided_in_this_method": true, "net_moment_μB_per_formula_unit": 0.0, "dimensions_of_bonding": 3, "is_polar": false, "nearest_neighbours_Å": {"P–O": 1.49, "Zn–O": 2.03, "Co–O": 2.04}, "neighbours": {"Zn": "5 O at 2.03 to 2.13 Å", "Co": "6 O at 2.04 to 2.35 Å [CoO₆ octahedron, uneven bonds, angles 79 to 102°]", "P1 and P2": "4 O at 1.49 to 1.62 Å", "O1 and O3": "1 P at 1.53 Å, 1 Co at 2.04 to 2.08 Å and 1 Zn at 2.09 to 2.13 Å", "O2": "1 P at 1.53 Å and 2 Zn at 2.05 and 2.12 Å", "O4": "2 P at 1.58 and 1.62 Å (135° apart)", "O5": "1 P at 1.51 Å and 2 Co at 2.04 and 2.16 Å", "O6": "1 P at 1.54 Å, 1 Zn at 2.03 Å (P–O–Zn 127°) and 1 Co at 2.35 Å", "O7": "1 P at 1.49 Å and 1 Co at 2.04 Å (P–O–Co 132°)"}, "shortest_distances_of_other_pairs_Å": {"Zn–Co": 3.18, "Co–Co": 3.19, "Zn–Zn": 3.24}, "lowest_mixture_of_other_formulas": [{"formula": "Co2P2O7", "space_group": "P2_1/c", "share_of_atoms": 0.5, "formation_energy_eV_per_atom": -2.133, "structure_is_from": "the Materials Project"}, {"formula": "Zn2P2O7", "space_group": "Pbcm", "share_of_atoms": 0.5, "formation_energy_eV_per_atom": -2.282, "structure_is_from": "the Materials Project"}], "energy_above_that_mixture_meV_per_atom": 16}, "measured": ["Measured on ZnCoP2O7 (P21/c): volume 10.92 Å³/atom (294 K, diffraction)."], "notes_on_the_results": {"notes": ["Through its 5 O, Zn shares edges with 1 Zn and 1 Co, and corners with 1 Co and 5 P. Through its 6 O, Co shares edges with 1 Zn and 1 Co, and corners with 1 Zn and 6 P. Through its 4 O, P1 shares corners with 3 Zn, 3 Co and 1 P (P–O–P 135°). Through its 4 O, P2 shares corners with 2 Zn, 3 Co and 1 P (P–O–P 135°).", "The crystal lies 18 meV per atom above another structure of this formula, one from the Materials Project in space group P2_1/c. That structure has a formation energy of −2.210 eV per atom and 11.0 Å³ per atom, and is listed with 44 atoms in its primitive cell. On its own mesh of k-points, that structure's gap is 3.8 eV in r²SCAN+U (a full calculation may find another magnetic order, and a gap that differs by about 1 eV). The Materials Project or the COD lists a sample in that space group.", "The Zn₂P₂O₇ in the mixture lies 3 meV per atom below a measured form, which is in space group C2/c (COD 2310787).", "Occupations of the d shells' natural orbitals, out of 1 for each spin, with U = 2.3 eV on Co: Co, majority 1.00 × 3, 0.99 × 2 and minority 1.00 × 2, 0.12, 0.08, 0.03.", "The electrons with a U may settle in several states, and this is the lowest that a search found in this cell."]}, "run_times": {"relaxation_and_ground_state": ["The learned potential PET-OMat, first guess at the structure, which DFT may not use (22 atoms): 15 s on 4 vCPUs (AMD EPYC).", "r²SCAN+U single point, 36 runs (spin-polarised): from 7 s (44 atoms, 18 k-points, light settings) to 2.3 min (22 atoms, 80 k-points, light settings) on 16 vCPUs, summing to 16 min.", "r²SCAN+U single point (22 atoms, 36 k-points, light settings): 12 s on 4 vCPUs (AMD EPYC).", "r²SCAN+U search for the lowest filling of the orbitals (22 atoms, 12 k-points, spin-polarised, light settings): 4.8 min on 4 vCPUs (AMD EPYC).", "r²SCAN+U search for the lowest filling of the orbitals (44 atoms, 8 k-points, spin-polarised, light settings): 41 s on 16 vCPUs (AMD EPYC).", "r²SCAN+U relaxation, 4 runs (spin-polarised): from 19 s (22 atoms, 48 k-points, 2 steps) to 59 s (44 atoms, 18 k-points, 9 steps) on 16 vCPUs (AMD EPYC), summing to 2.4 min.", "r²SCAN+U single point (44 atoms, 40 k-points, spin-polarised, light settings): 28 s on 16 vCPUs (AMD EPYC).", "r²SCAN+U single point with band energies, 2 runs (44 atoms, 84 k-points, spin-polarised): 58 s (bands at 32 k-points) and 90 s (bands at 105 k-points) on 16 vCPUs (AMD EPYC).", "Together these used 6.1 vCPU-hours."]}}